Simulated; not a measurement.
{"formula": "Al12Si", "space_group": "Im-3", "property": "orbital make-up of the electronic states", "method": {"name": "r²SCAN, with Löwdin's projections of the states", "program": "our DFT code", "known_error": "In our tests on 61 crystals, our DFT code and VASP agreed within 0.05 eV on a centre and 1 point on a share nine times in ten, but another choice of orbitals often changes a share by 10 to 60% of itself, and typically moves a centre by 0.1 eV, or by 0.3 for an early metal's d and 0.7 for a metal's p."}, "notes": ["Our DFT code projects the states on free atoms' orbitals, made orthogonal by Löwdin's method, and our own script averages over energy, so counts and shares are approximate.", "A shell's centre is the mean energy of the middle 80% of its filled states, over all its element's atoms, and its marks are the means around their 10% and 90% points. Its count includes its share of the bonds, so a formally empty shell has one too.", "Energies are from the Fermi level, and states are counted down to −17 eV. A shell may have gaps between its marks, so its centre is a mean and needn't be a level. Weight in a distant band can pull a mark far out, and the centre too.", "Densities of states are of both spins, and are converged to about 5%, except beside narrow peaks and in dips. Those at the Fermi level are averaged over about 0.1 eV, so beside a steep edge they take in its tail.", "The rest of the states lies in shells that aren't named, such as most elements' outer s, or in no orbital, as between the atoms."], "values": {"filled_shells": {"Al 3p": {"electrons_per_atom": 2.0, "centre_eV": -4.33, "lower_mark_eV": -9.1, "upper_mark_eV": -0.7}, "Si 3p": {"electrons_per_atom": 2.6, "centre_eV": -5.21, "lower_mark_eV": -9.0, "upper_mark_eV": -1.3}}, "states_at_the_fermi_level_per_eV_per_atom": 0.41, "mean_states_per_eV_per_atom_in_ranges_from_the_fermi_level": {"−1.5 to 0 eV": 0.38, "−0.3 to 0 eV": 0.44, "0 to 0.3 eV": 0.33, "0 to 1.5 eV": 0.39}, "shares_at_the_fermi_level_percent": {"Al 3p": 64, "Si 3p": 3, "the rest": 33}, "states_at_the_fermi_level_per_eV_per_atom_of_its_element": {"Al 3p": 0.28, "Si 3p": 0.18}}, "structure": {"cell": {"a": 7.553}, "sites": [["Al", "24g", 0, 0.1865, 0.3074], ["Si", "2a", 0, 0, 0]], "relaxed_in": "r²SCAN", "starting_structure": "a calculated one from the Open Quantum Materials Database"}, "ground_state": {"method": "r²SCAN", "program": "our DFT code", "energy_above_hull_meV_per_atom": 128, "magnetic_order": "none"}, "notes_on_the_results": {"notes": ["Within 1.5 eV of the Fermi level the density of states, per eV and atom and averaged over about 0.1 eV, is highest (0.45) at −0.15 eV. Within 1.5 eV of the Fermi level it is lowest (0.26) at −1.45 eV."]}, "run_times": {"this_property": ["Our DFT code, r²SCAN single point with density of states (13 atoms, 7×7×7 k-mesh, 12×12×12 k-mesh for the density of states): 7 s on 16 vCPUs (AMD EPYC)."]}}